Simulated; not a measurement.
{"step": "IrCl(CO)3* + Si* → Ir(CO)3* + SiCl*", "covered_by": "Si*, 12 in the cell, or 7.6 a nm²", "face": "IrSi(011)", "about": "Part of a network of reactions for the thermal atomic layer deposition of IrSi on itself. The slab was cut from the crystal at rev-vdW-DF2's lattice (a = 5.556, b = 3.295, c = 6.265 Å), and is 7.4 Å thick, with its lowest 50% of atoms held and Si outermost. In rev-vdW-DF2 it had the lowest surface energy, by only 1 to 3%, of 38 endings of 9 low-index faces that aren't polar, each in its smallest cell, at chemical potentials midway between those of the film's equilibria with its two neighbouring solids. In rev-vdW-DF2's tests of this slab with Cl, CO and an adatom, a finer k-mesh than the energies' moved an energy of adsorption by up to 0.03 eV (1.6%), and more held layers by 0.07 eV (4.1%), where the percentages are of those energies' mean size.", "method": "Plane-wave PAW DFT in our DFT code. rev-vdW-DF2 made the structures and vibrations, from starts that learned potentials proposed, and r²SCAN+rVV10, optB88-vdW and RPBE are single points on those structures. optB88-vdW is close kin to rev-vdW-DF2, so their agreement shows little. RPBE has no dispersion, so it binds large fragments too weakly, to the slab and to each other. A star marks what is adsorbed. Energies are electronic, with no zero-point energy unless they say so. PET-MAD ran with D3 dispersion. The slab is Ir48Si48, with its lowest 48 atoms held, in a cell of 1.57 nm² by 27.5 Å, with a dipole correction. Its k-mesh is 2×2 shifted for structures and 2×2 shifted for energies, which are extrapolated from a Gaussian smearing of 0.2 eV. Each energy had a search for lower electronic states. rev-vdW-DF2's also tested for a magnet, and the other methods have spin only where it found one. In a bond or a structure the slab's atoms are marked (s) and the layer's (l), and z is from the slab's highest atom under the layer alone. Atoms count as bonded within 1.22 times the sum of their covalent radii plus 0.1 Å, and hollows of different stacking aren't told apart. Wavenumbers are with the slab held still, so by the reduced mass the stretch of a bond to one of its atoms is too low, by up to about half where that atom is much the lighter. The layer is held still too, so the stretch of a heavy atom's bond to one of its light atoms can be several times too low. The layer serves as the surface. Its atoms stay near their places in the lowest arrangement found in which all touch the slab, and none of the slab's moves by over about 1.8 Å. Each energy is taken against that layer alone. Whatever the equation names is added to the whole layer. Whether such a layer would form, or last at a process's temperature, isn't tested here. Each reactant and product is at its lowest found, in a cell of its own with the whole layer.", "the_layer_alone_in_rev-vdW-DF2": {"copies_by_their_bonds": {"Si to 2 Ir and 1 Si": 8, "Si to 2 Ir": 4}, "contacts_of_bonding_length_between_copies": {"Si–Si": 12}}, "search": "The learned potential PET-MAD began 18 scans and 40 guesses with the bonds half made, and refined the lowest. DFT tried 2 of its lowest paths, and a lower one may exist. Moves between sites are taken to be faster than the step.", "known_errors": ["Against 15 barriers of small molecules on Ru, Rh, Ir and NiAl, derived from measurements (three are those of functionals that match molecular beams, one of them RPBE), the mean absolute error was 0.41 eV (46% of the mean size) in rev-vdW-DF2, 0.50 (55%) in r²SCAN+rVV10, 0.35 (39%) in optB88-vdW and 0.16 (18%) in RPBE. On average rev-vdW-DF2 put the 7 from the gas 0.56 eV (77%) too low, the 5 splittings on the surface 0.29 eV (31%) too low and the 3 recombinations 0.28 eV (22%) too high. In rev-vdW-DF2, 29 differences between them of over 0.2 eV (0.87 on average) were 58% off, and 86% had the right sign. So rev-vdW-DF2 missed our pass mark (0.2 eV and 25%, with differences under 50% off and 85% right in sign). RPBE met it. Trends between faces are barely tested. No measured case had a halogen, a precursor or a large ligand, or was on Mo or a silicide.", "In all 26 whole reactions that were checked against tabulated enthalpies (of metal halides, carbonyls and RuO₄), all four methods put the way from the gaseous precursor to the film too far uphill, by a mean 1.6 to 1.9 eV a molecule (47% to 57% of the mean size). Their spread doesn't show this error, and how it's shared among the steps is unknown.", "That check is of clean faces. Among spectators only two values were checked, water's binding among O on Ru and CO's barrier to burning among O on Rh (with 0.44 of a layer, against the measured 0.5), and the mean absolute error was 0.18 eV (20% of the mean size) in rev-vdW-DF2, 0.33 (37%) in r²SCAN+rVV10, 0.18 (21%) in optB88-vdW and 0.27 (30%) in RPBE. These are too few for a pass.", "A lower arrangement may exist. A fragment that is no step's reactant has seldom had such a start.", "Of 161 random states and tops on covered faces, a search twice as long from another seed found one lower by over 0.1 eV for 29 (18%), by 1.12 eV at most, and only a higher one for 25. It found one for 1 of the 2 that had none.", "In 14 random cases with no spin in the narrower cells, VASP's r²SCAN+rVV10 gave the saddles' heights over their two ends within 0.008 eV of this program's on average (1.0% of their mean size), and 0.04 eV at worst."], "outcome": "On the lowest proposed path DFT couldn't converge this step's saddle, so the barrier is only an estimate, which may be too high or too low. The top is no stationary point: DFT relaxed it with its reacting coordinates held where PET-MAD's path was highest, and with springs on any other bond within the adsorbate that was about to part. ", "top_above_the_reactants_eV": {"clean": {"rev-vdW-DF2": 0.73, "r²SCAN+rVV10": 0.9, "optB88-vdW": 0.64, "RPBE": 0.82}}, "in_rev-vdW-DF2": {"apart": {"IrCl(CO)3*": "Ir to 1 Si; C to 2 Si; O to 1 Si; Cl to 1 Si", "Si*": "Si to 3 Si"}, "at_the_top": {"bonds_to_the_slab_Å": {"Ir1–Si(l)": [2.36, 2.47], "C2–Si(l)": [1.91, 1.92], "O3–Si(s)": [1.68], "Si9–Si(l)": [2.4, 2.69], "Si9–Si(s)": [2.43, 2.66], "Si9–Ir(s)": [2.69]}, "own_bonds_Å": {"Ir1–C2": 2.21, "C2–O3": 1.44, "Ir1–C4": 1.92, "C4–O5": 1.15, "Ir1–C6": 1.91, "C6–O7": 1.15, "Ir1–Cl8": 2.47}, "bader_charge_e": -2.64, "bader_charges_e": {"Ir1": 0.15, "C2": -0.97, "O3": -1.29, "C4": 0.99, "O5": -1.09, "C6": 0.96, "O7": -1.1, "Cl8": -0.51, "Si9": 0.24}, "work_function_eV": {"the_layer_alone": 4.72, "with_it": 5.16}, "wavenumbers_cm-1": "31 36 49 62 64 81 87 106 144 151 245 248 282 304 355 399 418 440 461 484 504 528 651 710 889 1998 2038", "structure_Å": "Ir1 0.00 0.00 3.11; C2 1.41 1.12 1.82; O3 2.62 0.37 1.60; C4 1.34 -0.11 4.48; O5 2.23 -0.18 5.21; C6 -1.47 -0.91 3.90; O7 -2.39 -1.42 4.38; Cl8 -1.17 2.15 3.47; Si9 -0.25 4.19 1.57; Si(l) 0.15 -1.94 1.60; Si(l) -0.07 0.46 0.79; Si(l) 1.75 2.91 1.24; Si(s) 2.87 0.35 -0.07; Ir(s) 0.38 3.71 -0.99; Si(s) -1.86 3.40 -0.07; Si(s) 0.74 5.93 -0.18; Si(l) -1.05 6.72 1.19"}}, "notes": ["The equation's Si* is a further atom on the whole layer, which is often bound more weakly than the layer's own, and its coverage isn't the layer's. Handing the same piece to the layer's own atoms is another step, the plain splitting."], "doubts": ["Some of these results are doubtful; see the notes after them."], "notes_on_the_results": {"doubts": ["In rev-vdW-DF2 1 of 5 starts of IrCl(CO)3* didn't stay as they were. The lowest of those became Ir(CO)3* + Cl*, 0.77 eV below the given state, which may be short-lived.", "On PET-MAD 27 of 112 starts of IrCl(CO)3* broke up, so it may split as it lands. Its state is only the lowest that stayed whole.", "In rev-vdW-DF2 3 of 5 starts of IrCl(CO)3* on the clean face didn't stay as they were. The lowest of those became IrCl(CO)2* + CO*, 0.33 eV below the given state, which may be short-lived.", "On PET-MAD 38 of 112 starts of IrCl(CO)3* on the clean face broke up, so it may split as it lands. Its state is only the lowest that stayed whole."]}, "run_times": ["a search for a fragment's layers with the learned potential PET-MAD (132 atoms): 5,184 s on 16 vCPUs (AMD EPYC).", "anneals by molecular dynamics, and relaxations with a learned potential, and not DFT (108 atoms): 85 s on one shared H100.", "relaxations with a learned potential, and not DFT (108 atoms): 2 s on one shared H100.", "rev-vdW-DF2 relaxation of a slab in our DFT code, 5 runs (108 atoms): 117 to 189 s each on 16 vCPUs (AMD EPYC, Intel Xeon).", "rev-vdW-DF2 single point on a slab in our DFT code, with a search for lower electronic states, 4 runs (108 to 117 atoms): 28 to 1,047 s each on 16 vCPUs (AMD EPYC, Intel Xeon).", "a search for a fragment's poses with the learned potential PET-MAD (116 atoms): 1,620 s on 16 vCPUs (AMD EPYC).", "a search for a step's saddles with the learned potential PET-MAD (117 atoms): 2,807 s on 16 vCPUs (AMD EPYC).", "rev-vdW-DF2 search for a saddle and its ends in our DFT code, with the learned potential PET-MAD choosing the steps (117 atoms): 3,603 s on 16 vCPUs (Intel Xeon).", "r²SCAN+rVV10 single point on a slab in our DFT code, with a search for lower electronic states, 2 runs (108 to 117 atoms): 168 to 169 s each on 16 vCPUs (AMD EPYC).", "optB88-vdW single point on a slab in our DFT code, with a search for lower electronic states, 2 runs (108 to 117 atoms): 82 to 87 s each on 16 vCPUs (Intel Xeon).", "RPBE single point on a slab in our DFT code, with a search for lower electronic states, 2 runs (108 to 117 atoms): 29 to 82 s each on 16 vCPUs (AMD EPYC, Intel Xeon).", "rev-vdW-DF2 force constants of an adsorbate by finite differences in our DFT code, 2 runs (117 atoms): 687 to 1,052 s each on 16 vCPUs (Intel Xeon)."]}